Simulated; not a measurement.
{"formula": "NaLa2CuS4", "space_group": "Cmcm", "property": "refractive index and optical absorption", "method": {"name": "r²SCAN+rVV10 by independent particles, moved to HSE06's gap, without excitons, local fields, phonons or spin–orbit coupling", "program": "dft", "known_error": "In our tests on 54 crystals with direct gaps over 1.2 eV, it missed the refractive index measured below the gap by 3% on average, while Abbe numbers were about a quarter too high, and absorption near the edge was often only half the measured."}, "notes": ["r²SCAN+rVV10 misplaces the f levels of La, so the transitions from or to them are unreliable.", "The onsets share the error of HSE06's gap. In our tests on 80 compounds of Cu or Ag, HSE06 missed the measured gap by 0.35 eV on average, and was usually too narrow.", "Coordinates of k are in the reciprocal axes of the conventional cell.", "The remaining notes are on the crystal's structure and ground state.", "r²SCAN+rVV10 puts Cu's and Ag's filled d levels too high, so such a compound's gap is typically 0.6 to 1.1 eV too narrow, and can close."], "structure": {"cell": {"a": 4.091, "b": 13.617, "c": 14.081}, "sites": [["Na", "4c", 0, 0.1082, 0.25], ["La", "8f", 0, 0.365, 0.0643], ["Cu", "4c", 0, 0.84, 0.25], ["S", "4a", 0, 0, 0], ["S", "4c", 0, 0.4388, 0.25], ["S", "8f", 0, 0.2682, 0.6217]], "relaxed_in": "r²SCAN+rVV10", "starting_structure": "a calculated one, made by putting other elements into a structure from the Materials Project or the Crystallography Open Database and relaxing it with the learned potential PET-OMat"}, "values": {"refractive_index_at_long_wavelengths": 2.38, "electronic_permittivity": 5.64, "refractive_index_at_589_nm": 2.55, "refractive_index_at_589_nm_by_polarisation": {"along a": 2.54, "along b": 2.48, "along c": 2.63}, "birefringence_at_long_wavelengths": 0.124, "birefringence_at_589_nm": 0.151, "abbe_number": null, "onset_of_direct_absorption_at_1_per_μm_eV": 2.3, "onset_above_band_gap_eV": 0.29, "onset_of_direct_absorption_at_10_per_μm_eV": 3.55, "direct_absorption_at_589_nm_per_μm": 0, "efficiency_of_an_ideal_solar_cell_0.5_μm_thick_by_direct_absorption_percent": 11.4}, "ground_state": {"method": "r²SCAN+rVV10", "program": "dft", "energy_above_hull_meV_per_atom": 66, "magnetic_order": "none"}, "notes_on_the_results": {"notes": ["Every transition is moved up by 0.76 eV, which makes the least direct gap 2.06 eV, as in HSE06. The band gap in HSE06 is 2.01 eV, and without phonons nothing is absorbed between the two.", "The transition across r²SCAN+rVV10's least direct gap, at the zone-boundary point k = (0, 1, 0), is forbidden or nearly so: its Kane energy 2|p|²/m is under 0.01 eV. The first transition at that point whose mean Kane energy is 1 eV or more lies 1.60 eV higher.", "Some polarisation reaches 1 per μm at 2.27 eV, and at 3.13 eV all of them do, a spread of 0.86 eV. By axis, it is first reached at 3.13 eV along a, 2.29 eV along b and 2.27 eV along c. In between, the strongest absorption falls back to 1.7 per μm, at 2.96 eV.", "Up to 9 eV, the mean ε₂, smoothed by 0.1 eV, has peaks of 7.3 at 4.0 eV, 5.7 at 4.9 eV and 7.0 at 7.6 eV.", "The mean index rises by 0.1297 from 656 to 486 nm, for an Abbe number of 12.0, which doesn't count, since the crystal absorbs at or near those wavelengths.", "Sunlight (AM1.5G) offers 14.4 mA/cm² above the band gap of 2.01 eV, of which a film 500 nm thick on a mirror, with no reflection at its front, absorbs 7.3. With only the radiative loss of a perfect absorber with that gap, a film's efficiency would be 11.4%."]}, "run_times": {"this_property": ["HSE06 single point with band energies (16 atoms, 40 k-points, bands at 2 k-points): 38 s on 32 vCPUs (Intel Xeon).", "r²SCAN+rVV10 single point with independent-particle optics (16 atoms, 48 k-points, 24-point k-mesh for the optics, 194 bands, k·p interpolation between the k-points): 2.9 min on 4 vCPUs (Intel Xeon).", "r²SCAN+rVV10 single point with independent-particle optics (16 atoms, 48 k-points, 1 k-point for the optics, 72 empty bands): 62 s on 4 vCPUs (Intel Xeon).", "Together these used 36 vCPU-minutes."]}}